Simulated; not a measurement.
{"formula": "Sr2Pt4SbAs3", "space_group": "P-4m2", "property": "plasma frequency and Fermi velocity", "method": {"name": "r²SCAN", "program": "The DFT code and BoltzTraP2 26.3.1", "known_error": "In our tests on 28 metals, its plasma frequencies missed the measured ones by 13% in the median and were mostly too high, most of all in the magnets Fe and FeSn, at 1.7 and 2.6 times the measured."}, "notes": ["BoltzTraP2 interpolated the bands from 252 irreducible k-points. The sums over the Fermi surface are at 300 K, without spin–orbit coupling. The plasma frequency is Drude's, unscreened. All electrons are taken to have one mean free path λ, which isn't calculated. Correlations that make electrons heavier are left out."], "values": {"plasma_frequency_eV": 3.85, "rms_fermi_velocity_1e5_m_per_s": 4.82, "resistivity_times_mean_free_path_1e-16_ohm_m2": 18.8, "lowest_plasma_frequency_eV": 2.63, "highest_plasma_frequency_eV": 4.33, "resistivity_times_mean_free_path_along_best_axis_1e-16_ohm_m2": 14.9, "resistivity_times_mean_free_path_along_worst_axis_1e-16_ohm_m2": 39.3}, "structure": {"cell": {"a": 4.539, "c": 10.139}, "sites": [["Sr", "2g", 0, 0.5, 0.2408], ["Pt", "1a", 0, 0, 0], ["Pt", "1b", 0.5, 0.5, 0], ["Pt", "2g", 0, 0.5, 0.6323], ["Sb", "1c", 0.5, 0.5, 0.5], ["As", "1d", 0, 0, 0.5], ["As", "2g", 0, 0.5, 0.8769]], "relaxed_in": "r²SCAN", "starting_structure": "a calculated one from the Alexandria database"}, "ground_state": {"method": "r²SCAN", "program": "dft", "energy_above_hull_meV_per_atom": 103, "magnetic_order": "none"}, "notes_on_the_results": {"notes": ["The plasma frequency is 4.33 eV in the ab plane and 2.63 along c, with a root mean square of 3.85. On their own k-mesh, these sums have 0.51 states per eV and atom at the Fermi level.", "The resistivity times λ is 14.9 × 10⁻¹⁶ Ω m² in the ab plane and 39.3 along c, with a harmonic mean of 18.8."]}, "run_times": {"this_property": ["r²SCAN single point with band energies (10 atoms, 216 k-points, bands at 50 k-points): 39 s on 4 vCPUs (Intel Xeon).", "r²SCAN single point with band energies, 4 runs (10 atoms, 216 k-points): from 23 s to 74 s (both of those: bands at 320 k-points) on 16 vCPUs, summing to 2.8 min.", "BoltzTraP2, band interpolation and Boltzmann transport, 3 runs (10 atoms, 5 bands): from 5 s (252 irreducible k-points) to 7 s (105 irreducible k-points) on 4 vCPUs (AMD EPYC), summing to 19 s.", "Together these used 49 vCPU-minutes."]}}